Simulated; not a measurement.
{"formula": "AgPu4O12", "space_group": "P-1", "property": "electric field gradients and quadrupole couplings", "method": {"name": "r²SCAN+U (U = 1 eV on Pu)", "program": "dft", "known_error": "In our tests on 74 crystals, none a known magnet or with a U, 83 quadrupole couplings lay typically 10% from the measured ones, but small ones can be far off, and in four salts with nearly degenerate d orbitals Fe's Mössbauer splittings were mostly 1.6 to 3 times too large."}, "notes": ["The gradients are for atoms at rest. Vzz is the tensor's principal value of largest size. A coupling is the size of eQVzz/h, for the isotope's tabulated quadrupole moment Q (Stone, IAEA, INDC(NDS)-0833, 2021). A site's number counts its element's sites in the structure's order.", "Spin–orbit coupling is left out, which can move the gradients at and beside Pu. In our tests it moved some heavy elements' by next to nothing, and Bi's in Bi₂Se₃ by over half.", "The gradients are those of the magnetic state, whose order, uneven filling of the orbitals or slight distortion can give a site a gradient or an asymmetry that the structure's symmetry forbids. Where it makes a site's atoms differ, the largest is given. An NQR line leaves out the hyperfine field of that order, which would split it.", "The remaining notes are on the crystal's structure and ground state.", "r²SCAN+U can choose the wrong magnetic order, or give one to a crystal that really has none.", "With a U, an order of the f orbitals can distort a crystal far more than it really does."], "caution": "The crystal's structure or ground state is in some doubt; see the notes after the results.", "values": {"sites": {"Ag": {"Vzz_1e21_V_per_m2": 1.03, "asymmetry": 0.51}, "Pu1": {"Vzz_1e21_V_per_m2": null}, "Pu2": {"Vzz_1e21_V_per_m2": null}, "Pu3": {"Vzz_1e21_V_per_m2": null}, "Pu4": {"Vzz_1e21_V_per_m2": null}, "O1": {"Vzz_1e21_V_per_m2": 11.2, "asymmetry": 0.55, "Vzz_axis": "towards a neighbouring Ag", "isotope": "17O", "quadrupole_coupling_size_MHz": 6.93, "highest_NQR_line_MHz": 1.98}, "O2": {"Vzz_1e21_V_per_m2": 4.68, "asymmetry": 0.15, "Vzz_axis": "towards a neighbouring Pu", "isotope": "17O", "quadrupole_coupling_size_MHz": 2.9, "highest_NQR_line_MHz": 0.865}, "O3": {"Vzz_1e21_V_per_m2": 5.14, "asymmetry": 0.06, "Vzz_axis": "towards a neighbouring Pu", "isotope": "17O", "quadrupole_coupling_size_MHz": 3.18, "highest_NQR_line_MHz": 0.953}, "O4": {"Vzz_1e21_V_per_m2": 4.79, "asymmetry": 0.06, "Vzz_axis": "towards a neighbouring Pu", "isotope": "17O", "quadrupole_coupling_size_MHz": 2.97, "highest_NQR_line_MHz": 0.89}, "O5": {"Vzz_1e21_V_per_m2": 5.46, "asymmetry": 0.23, "Vzz_axis": "towards a neighbouring Pu", "isotope": "17O", "quadrupole_coupling_size_MHz": 3.38, "highest_NQR_line_MHz": 1.0}, "O6": {"Vzz_1e21_V_per_m2": 9.08, "asymmetry": 0.7, "Vzz_axis": "towards a neighbouring Ag", "isotope": "17O", "quadrupole_coupling_size_MHz": 5.62, "highest_NQR_line_MHz": 1.56}}}, "structure": {"cell": {"a": 7.035, "b": 7.085, "c": 7.135, "alpha": 108.56, "beta": 109.9, "gamma": 108.66}, "sites": [["Ag", "1a", 0, 0, 0], ["Pu", "1b", 0, 0, 0.5], ["Pu", "1c", 0, 0.5, 0], ["Pu", "1d", 0.5, 0, 0], ["Pu", "1h", 0.5, 0.5, 0.5], ["O", "2i", 0.0123, 0.8342, 0.1799], ["O", "2i", 0.1965, 0.5403, 0.2763], ["O", "2i", 0.2137, 0.9273, 0.6592], ["O", "2i", 0.3055, 0.3375, 0.576], ["O", "2i", 0.3157, 0.7355, 0.9725], ["O", "2i", 0.3471, 0.1668, 0.1606]], "relaxed_in": "r²SCAN+U (U = 1 eV on Pu)", "starting_structure": "a calculated one from the Alexandria database"}, "ground_state": {"method": "r²SCAN+U", "program": "dft", "energy_above_hull_meV_per_atom": 125, "magnetic_order": "ferromagnetic", "kind_of_order_is_decided_in_this_method": false}, "notes_on_the_results": {"notes": ["In 10²¹ V/m², Vzz comes out as −60.7 (asymmetry 0.62) at Pu1, −73.6 (asymmetry 0.59) at Pu2, +101 (asymmetry 0.66) at Pu3 and +59.5 (asymmetry 0.77) at Pu4. That isn't given as a value, since the f shell may be partly filled, and this calculation can't be relied on for which of its orbitals are filled.", "By Löwdin's projections, O1's p orbital along the axis of Vzz holds 1.46 electrons, and the two across it 1.70 each on average; O5's p orbital along the axis of Vzz holds 1.42 electrons, and the two across it 1.55 each on average; O6's p orbital along the axis of Vzz holds 1.48 electrons, and the two across it 1.66 each on average. These counts move charge from anions to cations, so they compare only between sites with like neighbours, and to about 0.03 electron. In our tests such counts followed large changes of a gradient, but not always those of about 10%.", "The remaining notes are on the crystal's structure and ground state.", "The crystal's relaxation began in space group I4/mmm with 17 atoms in the primitive cell, and didn't keep that symmetry.", "The ground state's moments on plutonium are the spins alone, without the orbital moments that spin–orbit coupling brings. The real moments on plutonium, and their order, may be quite different, or they may vanish.", "The magnetic order is undecided, since the lowest states are too close to rank with confidence.", "The gap depends on the order: in r²SCAN+U and on the same k-points, another state, with opposed spins and no net moment, has a gap that is 0.30 eV wider.", "The electrons with a U may settle in several states, and this is the lowest that a search found in this cell."]}, "run_times": {"this_property": ["r²SCAN+U single point with electric field gradients (17 atoms, 6×6×6 k-mesh, spin-polarised): 5.0 min on 16 vCPUs (Intel Xeon).", "r²SCAN+U single point (17 atoms, 6×6×6 k-mesh, spin-polarised): 3.3 min on 16 vCPUs (Intel Xeon).", "Together these used 2.2 vCPU-hours."]}}